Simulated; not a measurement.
{"material": "amorphous Al₀.₉Ti₀.₁O₁.₁₃N₀.₂₈ on GaN", "family": "amorphous insulators on GaN and silicon carbide", "design": {"channel": "GaN", "host": "Al", "guest": "Ti", "share": 0.1, "nitrogen": 0.2}, "what": "one periodic stack of amorphous Al₀.₉Ti₀.₁O₁.₁₃N₀.₂₈ and GaN(0001), with two interfaces", "formula": "Al49Ga120Ti5H18N137O67", "method": "Quenched from the melt with the learned potential PET-MAD, and partly relaxed in r²SCAN with the channel's inner planes held. The barriers use this stack's line-up, HSE06 edges for the channel, and dielectric-dependent PBE0 edges for the vibrating glass. The channel is two mirrored halves, whose backs are capped with hydrogen and face each other across a gap.", "check_against_measurements": {"summary": "Barriers for holes were compared with 18 photoemission values from three groups, mostly of simple oxides on GaN. A change of insulator within one group's values was 0.63 eV off, against 1.03 eV for predicting no change, but among the metal oxides alone it was hardly better than predicting no change. Barriers for electrons failed the same check (1.6 eV off, no better than no change), and oxynitrides, the interface's own dipole and the other properties are unchecked.", "properties": {"barrier for holes": {"bar": "missed, with an error in a change of 0.63 eV, where 0.5 was allowed and predicting no change gives 1.03", "least_change_taken_as_resolved": "0.65 eV"}}, "failed": {"barrier for electrons": "an error in a change of 1.63 eV, against a bar of 0.50 and 1.60 for predicting no change"}}, "known_limit": "Against 12 measured cases on GaN and SiC, ten of this method's conduction edges were within about 0.8 eV, as often high as low. MgO's was about 3 eV too low, and that of an oxide of Al and Ti 1.5 eV too high. So a change in the barrier for electrons between insulators was no better than predicting none.", "caveats": ["By our own rule, a cell is partly crystallised if its cations' strongest Bragg peak is over half a perfect crystal's. Glassy ones have 0.15 to 0.4 of it, and some lie between.", "The hybrid's gaps of these glasses can miss those of real films by about 2 eV either way. Silica's is 9.9 eV against a measured 8.9 (Afanas'ev and Stesmans, 2000), and MgO's barriers on GaN are 2.3 eV for holes and 0.1 for electrons, against a measured 1.2 and 2.8 (Supardan and colleagues, 2019)."], "why_null": "On GaN, this method put the conduction edge about 3 eV too low for MgO, and 1.5 eV too high for an oxide of Al and Ti, so it gives no barrier for electrons for insulators like those.", "against_photoemission": "This very pair wasn't compared. In the check's Al₂O₃ on GaN, the insulator's conduction edge over the channel's valence edge is 0.13 eV above the median of 3 series of measurements (whose values span 0.8 eV), and the barrier for holes is within 0.1 eV of the median of 2 series of measurements (whose values span 0.8 eV). Nitrogen moves the valence edge, and this design may miss by another amount.", "quench_ps": 13.8, "partly_crystallised": false, "strongest_bragg_peak_of_the_cations": 0.337, "barriers_ev": {"electrons": null, "holes": 0.299}, "r2scan_gap_at_one_k_point_ev": 0.762, "largest_force_left_ev_angstrom": 0.098, "structure_from_learned_potential": {"lattice_angstrom": [[9.567, 5.524, 0.0], [-9.567, 5.524, 0.0], [0.0, 0.0, 45.591]], "sites_fractional": [["Ga", 0.0016, 0.5078, 0.6123], ["Ga", 0.1662, 0.8404, 0.6143], ["Ga", 0.0035, 0.0077, 0.6187], ["Ga", 0.1703, 0.3462, 0.6176], ["Ga", 0.3326, 0.6721, 0.6156], ["Ga", 0.3389, 0.1723, 0.616], ["Ga", 0.5021, 0.5009, 0.6152], ["Ga", 0.6652, 0.8344, 0.6132], ["Ga", 0.5063, 0.0073, 0.6126], ["Ga", 0.6718, 0.3395, 0.614], ["Ga", 0.8347, 0.6731, 0.6131], ["Ga", 0.8493, 0.1779, 0.616], ["N", 0.1699, 0.6744, 0.6007], ["N", 0.3364, 0.0044, 0.6012], ["N", 0.1689, 0.1742, 0.6037], ["N", 0.3397, 0.5086, 0.6022], ["N", 0.4997, 0.8361, 0.6004], ["N", 0.5037, 0.3377, 0.6004], ["N", 0.666, 0.6688, 0.6004], ["N", 0.8362, 0.003, 0.6028], ["N", 0.6763, 0.1739, 0.6008], ["N", 0.8344, 0.5068, 0.5996], ["N", 0.9997, 0.8425, 0.6013], ["N", 0.0062, 0.3432, 0.5999], ["Ga", 0.1675, 0.6677, 0.558], ["Ga", 0.3337, 0.0008, 0.5583], ["Ga", 0.1667, 0.1678, 0.5597], ["Ga", 0.334, 0.501, 0.559], ["Ga", 0.4994, 0.8331, 0.5579], ["Ga", 0.5004, 0.3338, 0.5581], ["Ga", 0.6659, 0.666, 0.5578], ["Ga", 0.8346, 0.0008, 0.559], ["Ga", 0.6688, 0.1681, 0.5582], ["Ga", 0.833, 0.5004, 0.5574], ["Ga", 0.9999, 0.8351, 0.5584], ["Ga", 0.0009, 0.3341, 0.5579], ["N", 0.0, 0.5, 0.5444], ["N", 0.1667, 0.8333, 0.5444], ["N", 0.0, 0.0, 0.5444], ["N", 0.1667, 0.3333, 0.5444], ["N", 0.3333, 0.6667, 0.5444], ["N", 0.3333, 0.1667, 0.5444], ["N", 0.5, 0.5, 0.5444], ["N", 0.6667, 0.8333, 0.5444], ["N", 0.5, 0.0, 0.5444], ["N", 0.6667, 0.3333, 0.5444], ["N", 0.8333, 0.6667, 0.5444], ["N", 0.8333, 0.1667, 0.5444], ["Ga", 0.0, 0.5, 0.5015], ["Ga", 0.1667, 0.8333, 0.5015], ["Ga", 0.0, 0.0, 0.5015], ["Ga", 0.1667, 0.3333, 0.5015], ["Ga", 0.3333, 0.6667, 0.5015], ["Ga", 0.3333, 0.1667, 0.5015], ["Ga", 0.5, 0.5, 0.5015], ["Ga", 0.6667, 0.8333, 0.5015], ["Ga", 0.5, 0.0, 0.5015], ["Ga", 0.6667, 0.3333, 0.5015], ["Ga", 0.8333, 0.6667, 0.5015], ["Ga", 0.8333, 0.1667, 0.5015], ["N", 0.1667, 0.6667, 0.4874], ["N", 0.3333, 1.0, 0.4874], ["N", 0.1667, 0.1667, 0.4874], ["N", 0.3333, 0.5, 0.4874], ["N", 0.5, 0.8333, 0.4874], ["N", 0.5, 0.3333, 0.4874], ["N", 0.6667, 0.6667, 0.4874], ["N", 0.8333, 1.0, 0.4874], ["N", 0.6667, 0.1667, 0.4874], ["N", 0.8333, 0.5, 0.4874], ["N", 0.0, 0.8333, 0.4874], ["N", 1.0, 0.3333, 0.4874], ["Ga", 0.1667, 0.6667, 0.4445], ["Ga", 0.3333, 1.0, 0.4445], ["Ga", 0.1667, 0.1667, 0.4445], ["Ga", 0.3333, 0.5, 0.4445], ["Ga", 0.5, 0.8333, 0.4445], ["Ga", 0.5, 0.3333, 0.4445], ["Ga", 0.6667, 0.6667, 0.4445], ["Ga", 0.8333, 1.0, 0.4445], ["Ga", 0.6667, 0.1667, 0.4445], ["Ga", 0.8333, 0.5, 0.4445], ["Ga", 0.0, 0.8333, 0.4445], ["Ga", 1.0, 0.3333, 0.4445], ["N", 0.0, 0.5, 0.4305], ["N", 0.1667, 0.8333, 0.4305], ["N", 0.0, 0.0, 0.4305], ["N", 0.1667, 0.3333, 0.4305], ["N", 0.3333, 0.6667, 0.4305], ["N", 0.3333, 0.1667, 0.4305], ["N", 0.5, 0.5, 0.4305], ["N", 0.6667, 0.8333, 0.4305], ["N", 0.5, 0.0, 0.4305], ["N", 0.6667, 0.3333, 0.4305], ["N", 0.8333, 0.6667, 0.4305], ["N", 0.8333, 0.1667, 0.4305], ["Ga", 0.0, 0.5, 0.3876], ["Ga", 0.1667, 0.8333, 0.3876], ["Ga", 0.0, 0.0, 0.3876], ["Ga", 0.1667, 0.3333, 0.3876], ["Ga", 0.3333, 0.6667, 0.3876], ["Ga", 0.3333, 0.1667, 0.3876], ["Ga", 0.5, 0.5, 0.3876], ["Ga", 0.6667, 0.8333, 0.3876], ["Ga", 0.5, 0.0, 0.3876], ["Ga", 0.6667, 0.3333, 0.3876], ["Ga", 0.8333, 0.6667, 0.3876], ["Ga", 0.8333, 0.1667, 0.3876], ["N", 0.1667, 0.6667, 0.3735], ["N", 0.3333, 1.0, 0.3735], ["N", 0.1667, 0.1667, 0.3735], ["N", 0.3333, 0.5, 0.3735], ["N", 0.5, 0.8333, 0.3735], ["N", 0.5, 0.3333, 0.3735], ["N", 0.6667, 0.6667, 0.3735], ["N", 0.8333, 1.0, 0.3735], ["N", 0.6667, 0.1667, 0.3735], ["N", 0.8333, 0.5, 0.3735], ["N", 0.0, 0.8333, 0.3735], ["N", 1.0, 0.3333, 0.3735], ["H", 0.3333, 1.0, 0.3511], ["H", 0.1667, 0.1667, 0.3511], ["H", 0.3333, 0.5, 0.3511], ["H", 0.5, 0.8333, 0.3511], ["H", 0.6667, 0.6667, 0.3511], ["H", 0.6667, 0.1667, 0.3511], ["H", 0.8333, 0.5, 0.3511], ["H", 0.0, 0.8333, 0.3511], ["H", 1.0, 0.3333, 0.3511], ["Ga", 0.9987, 0.5057, 0.9996], ["Ga", 0.1634, 0.8316, 0.9997], ["Ga", 0.9954, 0.0027, 0.9986], ["Ga", 0.1639, 0.3306, 0.0078], ["Ga", 0.3386, 0.6646, 0.999], ["Ga", 0.3344, 0.1608, 0.9982], ["Ga", 0.498, 0.4914, 0.999], ["Ga", 0.6658, 0.8382, 0.0012], ["Ga", 0.4925, 0.9923, 0.9993], ["Ga", 0.6655, 0.3329, 0.0017], ["Ga", 0.828, 0.6704, 0.0015], ["Ga", 0.8301, 0.1666, 0.9998], ["N", 0.1705, 0.6663, 0.0125], ["N", 0.3288, 0.9938, 0.0147], ["N", 0.1665, 0.1642, 0.0133], ["N", 0.3334, 0.496, 0.0138], ["N", 0.4973, 0.8307, 0.015], ["N", 0.4979, 0.3302, 0.0146], ["N", 0.6578, 0.6642, 0.0135], ["N", 0.8329, 0.0038, 0.0151], ["N", 0.6614, 0.1618, 0.0132], ["N", 0.831, 0.5035, 0.0148], ["N", 0.999, 0.8371, 0.0137], ["N", 0.9985, 0.3364, 0.0141], ["Ga", 0.1678, 0.6673, 0.0563], ["Ga", 0.3331, 0.9991, 0.0569], ["Ga", 0.1669, 0.1638, 0.0573], ["Ga", 0.3356, 0.5017, 0.0577], ["Ga", 0.4998, 0.8336, 0.0572], ["Ga", 0.4995, 0.3327, 0.057], ["Ga", 0.6653, 0.6663, 0.0568], ["Ga", 0.8336, 0.0006, 0.0573], ["Ga", 0.6654, 0.1652, 0.0567], ["Ga", 0.833, 0.5006, 0.0573], ["Ga", 0.0006, 0.8343, 0.0568], ["Ga", 0.998, 0.3338, 0.0578], ["N", 0.0, 0.5, 0.071], ["N", 0.1667, 0.8333, 0.071], ["N", 0.0, 0.0, 0.071], ["N", 0.1667, 0.3333, 0.071], ["N", 0.3333, 0.6667, 0.071], ["N", 0.3333, 0.1667, 0.071], ["N", 0.5, 0.5, 0.071], ["N", 0.6667, 0.8333, 0.071], ["N", 0.5, 0.0, 0.071], ["N", 0.6667, 0.3333, 0.071], ["N", 0.8333, 0.6667, 0.071], ["N", 0.8333, 0.1667, 0.071], ["Ga", 0.0, 0.5, 0.1139], ["Ga", 0.1667, 0.8333, 0.1139], ["Ga", 0.0, 0.0, 0.1139], ["Ga", 0.1667, 0.3333, 0.1139], ["Ga", 0.3333, 0.6667, 0.1139], ["Ga", 0.3333, 0.1667, 0.1139], ["Ga", 0.5, 0.5, 0.1139], ["Ga", 0.6667, 0.8333, 0.1139], ["Ga", 0.5, 0.0, 0.1139], ["Ga", 0.6667, 0.3333, 0.1139], ["Ga", 0.8333, 0.6667, 0.1139], ["Ga", 0.8333, 0.1667, 0.1139], ["N", 0.1667, 0.6667, 0.128], ["N", 0.3333, 1.0, 0.128], ["N", 0.1667, 0.1667, 0.128], ["N", 0.3333, 0.5, 0.128], ["N", 0.5, 0.8333, 0.128], ["N", 0.5, 0.3333, 0.128], ["N", 0.6667, 0.6667, 0.128], ["N", 0.8333, 1.0, 0.128], ["N", 0.6667, 0.1667, 0.128], ["N", 0.8333, 0.5, 0.128], ["N", 0.0, 0.8333, 0.128], ["N", 1.0, 0.3333, 0.128], ["Ga", 0.1667, 0.6667, 0.1709], ["Ga", 0.3333, 1.0, 0.1709], ["Ga", 0.1667, 0.1667, 0.1709], ["Ga", 0.3333, 0.5, 0.1709], ["Ga", 0.5, 0.8333, 0.1709], ["Ga", 0.5, 0.3333, 0.1709], ["Ga", 0.6667, 0.6667, 0.1709], ["Ga", 0.8333, 1.0, 0.1709], ["Ga", 0.6667, 0.1667, 0.1709], ["Ga", 0.8333, 0.5, 0.1709], ["Ga", 0.0, 0.8333, 0.1709], ["Ga", 1.0, 0.3333, 0.1709], ["N", 0.0, 0.5, 0.1849], ["N", 0.1667, 0.8333, 0.1849], ["N", 0.0, 0.0, 0.1849], ["N", 0.1667, 0.3333, 0.1849], ["N", 0.3333, 0.6667, 0.1849], ["N", 0.3333, 0.1667, 0.1849], ["N", 0.5, 0.5, 0.1849], ["N", 0.6667, 0.8333, 0.1849], ["N", 0.5, 0.0, 0.1849], ["N", 0.6667, 0.3333, 0.1849], ["N", 0.8333, 0.6667, 0.1849], ["N", 0.8333, 0.1667, 0.1849], ["Ga", 0.0, 0.5, 0.2279], ["Ga", 0.1667, 0.8333, 0.2279], ["Ga", 0.0, 0.0, 0.2279], ["Ga", 0.1667, 0.3333, 0.2279], ["Ga", 0.3333, 0.6667, 0.2279], ["Ga", 0.3333, 0.1667, 0.2279], ["Ga", 0.5, 0.5, 0.2279], ["Ga", 0.6667, 0.8333, 0.2279], ["Ga", 0.5, 0.0, 0.2279], ["Ga", 0.6667, 0.3333, 0.2279], ["Ga", 0.8333, 0.6667, 0.2279], ["Ga", 0.8333, 0.1667, 0.2279], ["N", 0.1667, 0.6667, 0.2419], ["N", 0.3333, 1.0, 0.2419], ["N", 0.1667, 0.1667, 0.2419], ["N", 0.3333, 0.5, 0.2419], ["N", 0.5, 0.8333, 0.2419], ["N", 0.5, 0.3333, 0.2419], ["N", 0.6667, 0.6667, 0.2419], ["N", 0.8333, 1.0, 0.2419], ["N", 0.6667, 0.1667, 0.2419], ["N", 0.8333, 0.5, 0.2419], ["N", 0.0, 0.8333, 0.2419], ["N", 1.0, 0.3333, 0.2419], ["H", 0.3333, 1.0, 0.2643], ["H", 0.1667, 0.1667, 0.2643], ["H", 0.3333, 0.5, 0.2643], ["H", 0.5, 0.8333, 0.2643], ["H", 0.6667, 0.6667, 0.2643], ["H", 0.6667, 0.1667, 0.2643], ["H", 0.8333, 0.5, 0.2643], ["H", 0.0, 0.8333, 0.2643], ["H", 1.0, 0.3333, 0.2643], ["N", 0.2333, 0.9958, 0.7576], ["O", 0.1062, 0.6306, 0.8166], ["Al", 0.3227, 0.9758, 0.9448], ["O", 0.9971, 0.872, 0.7139], ["Al", 0.0378, 0.9004, 0.8814], ["Al", 0.2192, 0.0057, 0.798], ["O", 0.4041, 0.3092, 0.8608], ["O", 0.5251, 0.4909, 0.6571], ["O", 0.8757, 0.5788, 0.9144], ["O", 0.8134, 0.3259, 0.9077], ["Al", 0.6578, 0.6616, 0.6705], ["Al", 0.7315, 0.7798, 0.8522], ["Al", 0.0038, 0.689, 0.796], ["O", 0.3738, 0.1835, 0.6549], ["O", 0.9693, 0.5191, 0.9606], ["Al", 0.8304, 0.8354, 0.7279], ["O", 0.7964, 0.1603, 0.8612], ["Al", 0.4477, 0.5571, 0.9363], ["Al", 0.7327, 0.0172, 0.8848], ["Al", 0.577, 0.4507, 0.8535], ["N", 0.1781, 0.1293, 0.816], ["Al", 0.1542, 0.689, 0.8566], ["O", 0.8285, 0.0089, 0.9143], ["Al", 0.2189, 0.2056, 0.8539], ["Al", 0.1453, 0.8243, 0.7398], ["Al", 0.0928, 0.4704, 0.8016], ["O", 0.6336, 0.8528, 0.868], ["Al", 0.4051, 0.5443, 0.8155], ["N", 0.0874, 0.463, 0.7613], ["N", 0.6334, 0.2669, 0.802], ["N", 0.7901, 0.3626, 0.7451], ["O", 0.6858, 0.1457, 0.7014], ["Al", 0.8072, 0.861, 0.9382], ["Al", 0.657, 0.2308, 0.8853], ["O", 0.3507, 0.5106, 0.9026], ["O", 0.3687, 0.2758, 0.7694], ["O", 0.8202, 0.7878, 0.7651], ["O", 0.3737, 0.6711, 0.7954], ["Al", 0.3922, 0.9725, 0.764], ["O", 0.6069, 0.0529, 0.8996], ["O", 0.9016, 0.07, 0.8121], ["O", 0.8296, 0.7196, 0.962], ["O", 0.6221, 0.788, 0.6537], ["Al", 0.4343, 0.9263, 0.8863], ["O", 0.0535, 0.8601, 0.8065], ["O", 0.2244, 0.411, 0.8069], ["Al", 0.2795, 0.6253, 0.7589], ["Al", 0.533, 0.0953, 0.8225], ["Al", 0.2421, 0.1513, 0.742], ["O", 0.1733, 0.406, 0.6544], ["Ti", 0.1257, 0.9626, 0.6851], ["Ti", 0.9662, 0.715, 0.9387], ["O", 0.9929, 0.5503, 0.6518], ["Ti", 0.7216, 0.9399, 0.792], ["Al", 0.9605, 0.5102, 0.7354], ["Al", 0.9333, 0.2103, 0.8377], ["O", 0.8434, 0.5544, 0.7059], ["Al", 0.4408, 0.7922, 0.8268], ["N", 0.6859, 0.3411, 0.6564], ["Al", 0.0056, 0.2695, 0.7468], ["O", 0.0063, 0.0201, 0.6615], ["O", 0.8033, 0.6552, 0.6539], ["N", 0.9101, 0.9005, 0.8564], ["Al", 0.9236, 0.1002, 0.6837], ["O", 0.9617, 0.0258, 0.9599], ["O", 0.532, 0.8539, 0.7056], ["O", 0.0679, 0.3008, 0.9207], ["O", 0.6229, 0.6149, 0.8691], ["O", 0.6757, 0.8791, 0.9618], ["Al", 0.665, 0.0087, 0.7282], ["N", 0.0765, 0.5172, 0.8766], ["N", 0.3635, 0.1448, 0.9591], ["O", 0.2882, 0.7911, 0.7548], ["O", 0.4945, 0.1108, 0.8598], ["O", 0.0142, 0.2528, 0.7075], ["O", 0.675, 0.3408, 0.9606], ["O", 0.449, 0.9298, 0.9598], ["N", 0.5924, 0.9645, 0.8124], ["O", 0.0115, 0.6724, 0.757], ["Al", 0.5149, 0.3289, 0.6699], ["O", 0.337, 0.9811, 0.9068], ["O", 0.155, 0.8334, 0.9578], ["Al", 0.2212, 0.2666, 0.7896], ["O", 0.6982, 0.7755, 0.8128], ["O", 0.5606, 0.0138, 0.6521], ["O", 0.2304, 0.1237, 0.7044], ["N", 0.5617, 0.0894, 0.7493], ["O", 0.386, 0.5891, 0.7383], ["O", 0.3728, 0.9988, 0.8033], ["O", 0.4844, 0.4456, 0.9571], ["Al", 0.3733, 0.1439, 0.8855], ["Al", 0.5422, 0.7236, 0.7279], ["Al", 0.6361, 0.2439, 0.7236], ["O", 0.8537, 0.2171, 0.9599], ["Al", 0.046, 0.3808, 0.6794], ["O", 0.4154, 0.6385, 0.8475], ["O", 0.8155, 0.9804, 0.7113], ["O", 0.9257, 0.3497, 0.8173], ["Al", 0.5017, 0.6809, 0.8849], ["N", 0.6695, 0.6757, 0.7106], ["O", 0.202, 0.8386, 0.7031], ["Al", 0.5104, 0.2983, 0.944], ["O", 0.641, 0.5055, 0.7615], ["O", 0.1021, 0.2796, 0.8571], ["N", 0.1886, 0.0753, 0.8801], ["Ti", 0.1537, 0.4131, 0.8903], ["Ti", 0.1632, 0.6927, 0.6772], ["O", 0.8261, 0.1402, 0.7617], ["N", 0.8762, 0.2035, 0.6576], ["Al", 0.5392, 0.3643, 0.7862], ["Al", 0.5106, 0.8202, 0.9419], ["Al", 0.9401, 0.1479, 0.9377], ["Al", 0.9936, 0.9763, 0.8229], ["Al", 0.8931, 0.4853, 0.8854], ["O", 0.5282, 0.2649, 0.9068], ["O", 0.3351, 0.7289, 0.6562], ["O", 0.4312, 0.7851, 0.9059], ["Al", 0.8339, 0.5199, 0.6684], ["O", 0.338, 0.823, 0.8533], ["O", 0.1369, 0.8439, 0.6538], ["O", 0.0594, 0.7566, 0.8717], ["O", 0.9483, 0.8468, 0.9171], ["O", 0.5984, 0.7081, 0.922], ["Al", 0.7149, 0.6423, 0.7898], ["N", 0.0835, 0.5417, 0.7018], ["O", 0.1211, 0.2045, 0.7569], ["Al", 0.6855, 0.5201, 0.7245], ["O", 0.5601, 0.3443, 0.7085], ["N", 0.5389, 0.4891, 0.8132], ["O", 0.6327, 0.8663, 0.7546], ["O", 0.3955, 0.6514, 0.9606], ["Al", 0.8343, 0.3616, 0.9451], ["Al", 0.5088, 0.8487, 0.6683], ["Al", 0.7197, 0.2199, 0.7714], ["O", 0.8302, 0.576, 0.8063], ["Al", 0.7869, 0.4053, 0.8226], ["Al", 0.7025, 0.1817, 0.6647], ["N", 0.7308, 0.4065, 0.8601]]}, "structure_after_r2scan": {"lattice_angstrom": [[9.567, 5.524, 0.0], [-9.567, 5.524, 0.0], [0.0, 0.0, 45.591]], "sites_fractional": [["Ga", 0.0022, 0.5063, 0.6127], ["Ga", 0.1667, 0.8386, 0.6146], ["Ga", 0.0031, 0.0045, 0.6192], ["Ga", 0.1707, 0.3442, 0.6178], ["Ga", 0.3328, 0.6699, 0.6159], ["Ga", 0.3388, 0.1701, 0.6163], ["Ga", 0.5024, 0.4987, 0.6156], ["Ga", 0.6656, 0.8319, 0.6136], ["Ga", 0.5065, 0.0047, 0.6131], ["Ga", 0.6719, 0.3366, 0.6145], ["Ga", 0.8346, 0.6706, 0.6136], ["Ga", 0.8498, 0.1754, 0.6164], ["N", 0.1705, 0.673, 0.6008], ["N", 0.3371, 0.0026, 0.6014], ["N", 0.1685, 0.1718, 0.604], ["N", 0.3401, 0.5067, 0.6023], ["N", 0.5004, 0.8339, 0.6006], ["N", 0.5041, 0.3359, 0.6006], ["N", 0.6663, 0.6666, 0.6006], ["N", 0.8364, 0.0006, 0.6029], ["N", 0.6764, 0.1712, 0.601], ["N", 0.8347, 0.5048, 0.5998], ["N", 0.9997, 0.8401, 0.6015], ["N", 0.0065, 0.3417, 0.6002], ["Ga", 0.1676, 0.6677, 0.5582], ["Ga", 0.3338, 0.0007, 0.5586], ["Ga", 0.1665, 0.1675, 0.56], ["Ga", 0.3341, 0.5007, 0.5592], ["Ga", 0.4995, 0.8329, 0.5581], ["Ga", 0.5004, 0.3337, 0.5584], ["Ga", 0.666, 0.6659, 0.5581], ["Ga", 0.8346, 0.0005, 0.5593], ["Ga", 0.6688, 0.1679, 0.5585], ["Ga", 0.833, 0.5003, 0.5577], ["Ga", 0.9998, 0.835, 0.5587], ["Ga", 0.0009, 0.3341, 0.5582], ["N", 0.0, 0.5, 0.5444], ["N", 0.1667, 0.8333, 0.5444], ["N", 0.0, 0.0, 0.5444], ["N", 0.1667, 0.3333, 0.5444], ["N", 0.3333, 0.6667, 0.5444], ["N", 0.3333, 0.1667, 0.5444], ["N", 0.5, 0.5, 0.5444], ["N", 0.6667, 0.8333, 0.5444], ["N", 0.5, 0.0, 0.5444], ["N", 0.6667, 0.3333, 0.5444], ["N", 0.8333, 0.6667, 0.5444], ["N", 0.8333, 0.1667, 0.5444], ["Ga", 0.0, 0.5, 0.5015], ["Ga", 0.1667, 0.8333, 0.5015], ["Ga", 0.0, 0.0, 0.5015], ["Ga", 0.1667, 0.3333, 0.5015], ["Ga", 0.3333, 0.6667, 0.5015], ["Ga", 0.3333, 0.1667, 0.5015], ["Ga", 0.5, 0.5, 0.5015], ["Ga", 0.6667, 0.8333, 0.5015], ["Ga", 0.5, 0.0, 0.5015], ["Ga", 0.6667, 0.3333, 0.5015], ["Ga", 0.8333, 0.6667, 0.5015], ["Ga", 0.8333, 0.1667, 0.5015], ["N", 0.1667, 0.6667, 0.4874], ["N", 0.3333, 1.0, 0.4874], ["N", 0.1667, 0.1667, 0.4874], ["N", 0.3333, 0.5, 0.4874], ["N", 0.5, 0.8333, 0.4874], ["N", 0.5, 0.3333, 0.4874], ["N", 0.6667, 0.6667, 0.4874], ["N", 0.8333, 1.0, 0.4874], ["N", 0.6667, 0.1667, 0.4874], ["N", 0.8333, 0.5, 0.4874], ["N", 0.0, 0.8333, 0.4874], ["N", 1.0, 0.3333, 0.4874], ["Ga", 0.1667, 0.6667, 0.4445], ["Ga", 0.3333, 1.0, 0.4445], ["Ga", 0.1667, 0.1667, 0.4445], ["Ga", 0.3333, 0.5, 0.4445], ["Ga", 0.5, 0.8333, 0.4445], ["Ga", 0.5, 0.3333, 0.4445], ["Ga", 0.6667, 0.6667, 0.4445], ["Ga", 0.8333, 1.0, 0.4445], ["Ga", 0.6667, 0.1667, 0.4445], ["Ga", 0.8333, 0.5, 0.4445], ["Ga", 0.0, 0.8333, 0.4445], ["Ga", 1.0, 0.3333, 0.4445], ["N", 0.0, 0.5, 0.4305], ["N", 0.1667, 0.8333, 0.4305], ["N", 0.0, 0.0, 0.4305], ["N", 0.1667, 0.3333, 0.4305], ["N", 0.3333, 0.6667, 0.4305], ["N", 0.3333, 0.1667, 0.4305], ["N", 0.5, 0.5, 0.4305], ["N", 0.6667, 0.8333, 0.4305], ["N", 0.5, 0.0, 0.4305], ["N", 0.6667, 0.3333, 0.4305], ["N", 0.8333, 0.6667, 0.4305], ["N", 0.8333, 0.1667, 0.4305], ["Ga", 0.0, 0.5, 0.3876], ["Ga", 0.1667, 0.8333, 0.3876], ["Ga", 0.0, 0.0, 0.3876], ["Ga", 0.1667, 0.3333, 0.3876], ["Ga", 0.3333, 0.6667, 0.3876], ["Ga", 0.3333, 0.1667, 0.3876], ["Ga", 0.5, 0.5, 0.3876], ["Ga", 0.6667, 0.8333, 0.3876], ["Ga", 0.5, 0.0, 0.3876], ["Ga", 0.6667, 0.3333, 0.3876], ["Ga", 0.8333, 0.6667, 0.3876], ["Ga", 0.8333, 0.1667, 0.3876], ["N", 0.1667, 0.6667, 0.3735], ["N", 0.3333, 1.0, 0.3735], ["N", 0.1667, 0.1667, 0.3735], ["N", 0.3333, 0.5, 0.3735], ["N", 0.5, 0.8333, 0.3735], ["N", 0.5, 0.3333, 0.3735], ["N", 0.6667, 0.6667, 0.3735], ["N", 0.8333, 1.0, 0.3735], ["N", 0.6667, 0.1667, 0.3735], ["N", 0.8333, 0.5, 0.3735], ["N", 0.0, 0.8333, 0.3735], ["N", 1.0, 0.3333, 0.3735], ["H", 0.3333, 1.0, 0.3511], ["H", 0.1667, 0.1667, 0.3511], ["H", 0.3333, 0.5, 0.3511], ["H", 0.5, 0.8333, 0.3511], ["H", 0.6667, 0.6667, 0.3511], ["H", 0.6667, 0.1667, 0.3511], ["H", 0.8333, 0.5, 0.3511], ["H", 0.0, 0.8333, 0.3511], ["H", 1.0, 0.3333, 0.3511], ["Ga", 0.9983, 0.5023, 0.9995], ["Ga", 0.162, 0.8285, 0.9995], ["Ga", 0.9942, 0.9992, 0.9984], ["Ga", 0.163, 0.3285, 0.0072], ["Ga", 0.3388, 0.6625, 0.9989], ["Ga", 0.3336, 0.1578, 0.998], ["Ga", 0.4974, 0.4885, 0.9989], ["Ga", 0.6651, 0.8357, 0.0011], ["Ga", 0.4912, 0.9898, 0.9991], ["Ga", 0.665, 0.3304, 0.0014], ["Ga", 0.8273, 0.6673, 0.0012], ["Ga", 0.8292, 0.1633, 0.9996], ["N", 0.1701, 0.6637, 0.0126], ["N", 0.3277, 0.9906, 0.0148], ["N", 0.1656, 0.162, 0.0132], ["N", 0.333, 0.4936, 0.0139], ["N", 0.497, 0.8288, 0.0151], ["N", 0.4977, 0.3277, 0.0147], ["N", 0.6575, 0.662, 0.0135], ["N", 0.8321, 0.0013, 0.0152], ["N", 0.6608, 0.1595, 0.0133], ["N", 0.8307, 0.5012, 0.0148], ["N", 0.9979, 0.8341, 0.0138], ["N", 0.9974, 0.3333, 0.0143], ["Ga", 0.1679, 0.6671, 0.056], ["Ga", 0.3329, 0.9986, 0.0567], ["Ga", 0.1668, 0.1637, 0.057], ["Ga", 0.3354, 0.5013, 0.0574], ["Ga", 0.4998, 0.8335, 0.057], ["Ga", 0.4995, 0.3326, 0.0569], ["Ga", 0.6652, 0.6661, 0.0566], ["Ga", 0.8334, 0.0004, 0.0571], ["Ga", 0.6651, 0.1648, 0.0564], ["Ga", 0.8328, 0.5005, 0.0571], ["Ga", 0.0004, 0.834, 0.0566], ["Ga", 0.998, 0.3335, 0.0575], ["N", 0.0, 0.5, 0.071], ["N", 0.1667, 0.8333, 0.071], ["N", 0.0, 0.0, 0.071], ["N", 0.1667, 0.3333, 0.071], ["N", 0.3333, 0.6667, 0.071], ["N", 0.3333, 0.1667, 0.071], ["N", 0.5, 0.5, 0.071], ["N", 0.6667, 0.8333, 0.071], ["N", 0.5, 0.0, 0.071], ["N", 0.6667, 0.3333, 0.071], ["N", 0.8333, 0.6667, 0.071], ["N", 0.8333, 0.1667, 0.071], ["Ga", 0.0, 0.5, 0.1139], ["Ga", 0.1667, 0.8333, 0.1139], ["Ga", 0.0, 0.0, 0.1139], ["Ga", 0.1667, 0.3333, 0.1139], ["Ga", 0.3333, 0.6667, 0.1139], ["Ga", 0.3333, 0.1667, 0.1139], ["Ga", 0.5, 0.5, 0.1139], ["Ga", 0.6667, 0.8333, 0.1139], ["Ga", 0.5, 0.0, 0.1139], ["Ga", 0.6667, 0.3333, 0.1139], ["Ga", 0.8333, 0.6667, 0.1139], ["Ga", 0.8333, 0.1667, 0.1139], ["N", 0.1667, 0.6667, 0.128], ["N", 0.3333, 1.0, 0.128], ["N", 0.1667, 0.1667, 0.128], ["N", 0.3333, 0.5, 0.128], ["N", 0.5, 0.8333, 0.128], ["N", 0.5, 0.3333, 0.128], ["N", 0.6667, 0.6667, 0.128], ["N", 0.8333, 1.0, 0.128], ["N", 0.6667, 0.1667, 0.128], ["N", 0.8333, 0.5, 0.128], ["N", 0.0, 0.8333, 0.128], ["N", 1.0, 0.3333, 0.128], ["Ga", 0.1667, 0.6667, 0.1709], ["Ga", 0.3333, 1.0, 0.1709], ["Ga", 0.1667, 0.1667, 0.1709], ["Ga", 0.3333, 0.5, 0.1709], ["Ga", 0.5, 0.8333, 0.1709], ["Ga", 0.5, 0.3333, 0.1709], ["Ga", 0.6667, 0.6667, 0.1709], ["Ga", 0.8333, 1.0, 0.1709], ["Ga", 0.6667, 0.1667, 0.1709], ["Ga", 0.8333, 0.5, 0.1709], ["Ga", 0.0, 0.8333, 0.1709], ["Ga", 1.0, 0.3333, 0.1709], ["N", 0.0, 0.5, 0.1849], ["N", 0.1667, 0.8333, 0.1849], ["N", 0.0, 0.0, 0.1849], ["N", 0.1667, 0.3333, 0.1849], ["N", 0.3333, 0.6667, 0.1849], ["N", 0.3333, 0.1667, 0.1849], ["N", 0.5, 0.5, 0.1849], ["N", 0.6667, 0.8333, 0.1849], ["N", 0.5, 0.0, 0.1849], ["N", 0.6667, 0.3333, 0.1849], ["N", 0.8333, 0.6667, 0.1849], ["N", 0.8333, 0.1667, 0.1849], ["Ga", 0.0, 0.5, 0.2279], ["Ga", 0.1667, 0.8333, 0.2279], ["Ga", 0.0, 0.0, 0.2279], ["Ga", 0.1667, 0.3333, 0.2279], ["Ga", 0.3333, 0.6667, 0.2279], ["Ga", 0.3333, 0.1667, 0.2279], ["Ga", 0.5, 0.5, 0.2279], ["Ga", 0.6667, 0.8333, 0.2279], ["Ga", 0.5, 0.0, 0.2279], ["Ga", 0.6667, 0.3333, 0.2279], ["Ga", 0.8333, 0.6667, 0.2279], ["Ga", 0.8333, 0.1667, 0.2279], ["N", 0.1667, 0.6667, 0.2419], ["N", 0.3333, 1.0, 0.2419], ["N", 0.1667, 0.1667, 0.2419], ["N", 0.3333, 0.5, 0.2419], ["N", 0.5, 0.8333, 0.2419], ["N", 0.5, 0.3333, 0.2419], ["N", 0.6667, 0.6667, 0.2419], ["N", 0.8333, 1.0, 0.2419], ["N", 0.6667, 0.1667, 0.2419], ["N", 0.8333, 0.5, 0.2419], ["N", 0.0, 0.8333, 0.2419], ["N", 1.0, 0.3333, 0.2419], ["H", 0.3333, 1.0, 0.2643], ["H", 0.1667, 0.1667, 0.2643], ["H", 0.3333, 0.5, 0.2643], ["H", 0.5, 0.8333, 0.2643], ["H", 0.6667, 0.6667, 0.2643], ["H", 0.6667, 0.1667, 0.2643], ["H", 0.8333, 0.5, 0.2643], ["H", 0.0, 0.8333, 0.2643], ["H", 1.0, 0.3333, 0.2643], ["N", 0.2278, 0.9847, 0.758], ["O", 0.1009, 0.6184, 0.8173], ["Al", 0.3189, 0.9686, 0.9446], ["O", 0.9951, 0.8601, 0.715], ["Al", 0.0346, 0.89, 0.8813], ["Al", 0.2147, 0.9933, 0.7983], ["O", 0.3993, 0.2958, 0.8614], ["O", 0.5258, 0.4863, 0.6572], ["O", 0.8701, 0.5644, 0.9149], ["O", 0.8104, 0.3139, 0.9079], ["Al", 0.6576, 0.6559, 0.6711], ["Al", 0.7275, 0.7671, 0.8523], ["Al", 0.9987, 0.6769, 0.7963], ["O", 0.3736, 0.1798, 0.655], ["O", 0.9692, 0.5112, 0.9606], ["Al", 0.8279, 0.8249, 0.7287], ["O", 0.7921, 0.1499, 0.8617], ["Al", 0.4507, 0.5531, 0.9365], ["Al", 0.7293, 0.0056, 0.8848], ["Al", 0.5719, 0.4381, 0.8537], ["N", 0.1723, 0.1159, 0.8167], ["Al", 0.1496, 0.677, 0.8571], ["O", 0.8261, 0.9996, 0.9143], ["Al", 0.2129, 0.1915, 0.8546], ["Al", 0.137, 0.8136, 0.7399], ["Al", 0.0878, 0.4584, 0.8019], ["O", 0.6304, 0.8406, 0.8683], ["Al", 0.3996, 0.5311, 0.8159], ["N", 0.0821, 0.4508, 0.7615], ["N", 0.6284, 0.2552, 0.8023], ["N", 0.781, 0.3557, 0.745], ["O", 0.686, 0.1369, 0.7018], ["Al", 0.7996, 0.8489, 0.9375], ["Al", 0.6541, 0.2175, 0.8852], ["O", 0.3518, 0.5029, 0.9035], ["O", 0.3637, 0.2644, 0.77], ["O", 0.8188, 0.7774, 0.7659], ["O", 0.3679, 0.6573, 0.7957], ["Al", 0.3863, 0.9604, 0.7639], ["O", 0.604, 0.0402, 0.9004], ["O", 0.8963, 0.0591, 0.8126], ["O", 0.827, 0.7122, 0.9619], ["O", 0.6234, 0.7836, 0.6541], ["Al", 0.4318, 0.9155, 0.8862], ["O", 0.0497, 0.8477, 0.807], ["O", 0.2185, 0.3977, 0.8076], ["Al", 0.274, 0.6144, 0.7589], ["Al", 0.5284, 0.0828, 0.8226], ["Al", 0.238, 0.141, 0.7424], ["O", 0.1741, 0.4027, 0.6547], ["Ti", 0.1216, 0.9522, 0.6856], ["Ti", 0.9626, 0.7062, 0.9378], ["O", 0.993, 0.5461, 0.6521], ["Ti", 0.7162, 0.9288, 0.7927], ["Al", 0.9559, 0.4989, 0.7359], ["Al", 0.9295, 0.2, 0.8382], ["O", 0.8434, 0.5483, 0.7062], ["Al", 0.4336, 0.7782, 0.8268], ["N", 0.6861, 0.3357, 0.6568], ["Al", 0.0022, 0.2586, 0.7473], ["O", 0.0022, 0.0109, 0.662], ["O", 0.8028, 0.65, 0.6543], ["N", 0.9061, 0.8877, 0.8564], ["Al", 0.9207, 0.0915, 0.6845], ["O", 0.9592, 0.0182, 0.96], ["O", 0.5315, 0.8457, 0.706], ["O", 0.0683, 0.2923, 0.9212], ["O", 0.6192, 0.6028, 0.8696], ["O", 0.6728, 0.8741, 0.9618], ["Al", 0.6643, 0.9999, 0.729], ["N", 0.0733, 0.5047, 0.8774], ["N", 0.3636, 0.1385, 0.9594], ["O", 0.2821, 0.7795, 0.7548], ["O", 0.4912, 0.0965, 0.8603], ["O", 0.0124, 0.2445, 0.7079], ["O", 0.6742, 0.335, 0.9606], ["O", 0.4443, 0.9221, 0.9603], ["N", 0.5868, 0.9505, 0.8133], ["O", 0.0066, 0.6606, 0.7574], ["Al", 0.5145, 0.3237, 0.6703], ["O", 0.3347, 0.9695, 0.907], ["O", 0.1515, 0.8272, 0.9581], ["Al", 0.2159, 0.2537, 0.7902], ["O", 0.6927, 0.764, 0.813], ["O", 0.5605, 0.0084, 0.6525], ["O", 0.2255, 0.1134, 0.7048], ["N", 0.557, 0.078, 0.7494], ["O", 0.3815, 0.5803, 0.738], ["O", 0.3686, 0.9868, 0.8034], ["O", 0.4844, 0.4398, 0.9575], ["Al", 0.3698, 0.1322, 0.8855], ["Al", 0.5395, 0.7136, 0.7282], ["Al", 0.6299, 0.2314, 0.7235], ["O", 0.8527, 0.2107, 0.96], ["Al", 0.0459, 0.372, 0.6799], ["O", 0.4102, 0.626, 0.848], ["O", 0.8152, 0.9717, 0.7122], ["O", 0.9213, 0.3388, 0.8179], ["Al", 0.499, 0.6699, 0.8849], ["N", 0.6681, 0.6659, 0.7113], ["O", 0.198, 0.8284, 0.7035], ["Al", 0.5093, 0.291, 0.9437], ["O", 0.6344, 0.4963, 0.762], ["O", 0.097, 0.2672, 0.8581], ["N", 0.1848, 0.0646, 0.8814], ["Ti", 0.1534, 0.4032, 0.8904], ["Ti", 0.1617, 0.6829, 0.678], ["O", 0.8217, 0.1324, 0.7616], ["N", 0.8771, 0.1985, 0.658], ["Al", 0.5342, 0.3534, 0.7865], ["Al", 0.5087, 0.8165, 0.9418], ["Al", 0.9374, 0.139, 0.9375], ["Al", 0.9875, 0.9635, 0.8227], ["Al", 0.8881, 0.4724, 0.8854], ["O", 0.5254, 0.2519, 0.907], ["O", 0.3359, 0.7228, 0.6564], ["O", 0.4293, 0.7749, 0.9063], ["Al", 0.8342, 0.515, 0.6688], ["O", 0.3331, 0.8099, 0.8537], ["O", 0.139, 0.8419, 0.654], ["O", 0.0588, 0.7453, 0.8739], ["O", 0.9408, 0.835, 0.9169], ["O", 0.6027, 0.7022, 0.9224], ["Al", 0.7099, 0.6311, 0.7903], ["N", 0.0817, 0.5327, 0.7023], ["O", 0.1151, 0.1916, 0.7576], ["Al", 0.686, 0.5078, 0.7255], ["O", 0.5569, 0.3346, 0.7087], ["N", 0.5347, 0.4774, 0.8139], ["O", 0.6299, 0.8553, 0.755], ["O", 0.398, 0.6473, 0.961], ["Al", 0.8331, 0.3554, 0.9448], ["Al", 0.5091, 0.8429, 0.6688], ["Al", 0.7146, 0.2119, 0.7712], ["O", 0.8253, 0.5636, 0.8067], ["Al", 0.7817, 0.393, 0.8229], ["Al", 0.7028, 0.1761, 0.6653], ["N", 0.726, 0.3939, 0.8606]]}, "definitions": "The barrier for holes is the channel's valence edge less the insulator's, and that for electrons is the insulator's conduction edge less the channel's. By our own rule, the glass's valence edge passes over one filled level for every 20 anions, which in oxides usually puts it 0.2 to 0.7 eV under the highest, and with nitrogen can put it further. Its conduction edge passes over up to as many empty levels that are spread over fewer than ten atoms.", "run_times": ["r²SCAN and HSE06 on the channel's crystal (4 atoms): 11 s on 16 vCPUs (Intel Xeon).", "melt, quench and vibrations of the glass with PET-MAD, 6 runs (123 atoms): 1,137 to 3,068 s each on 4 vCPUs (AMD EPYC, Intel Xeon).", "r²SCAN relaxation of the glass in the DFT code, 6 runs (123 atoms): 226 to 616 s each on 16 vCPUs (Intel Xeon).", "levels of the glass in the DFT code, once with HSE06 and twice with dielectric-dependent PBE0, 6 runs (123 atoms): 211 to 908 s each on 16 vCPUs (Intel Xeon).", "melt and quench of the insulator on the channel with PET-MAD, 10 runs (306 atoms): 1,052 to 1,676 s each on 16 vCPUs (AMD EPYC, Intel Xeon).", "r²SCAN relaxation of the stack in the DFT code, 10 runs (396 atoms): 310 to 916 s each on 16 vCPUs (AMD EPYC, Intel Xeon)."]}